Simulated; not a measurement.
{"formula": "BaBiTe2F", "space_group": "P4/nmm", "property": "orbital make-up of the electronic states", "method": {"name": "r²SCAN+rVV10, with Löwdin's projections of the states", "program": "our DFT code", "known_error": "In our tests on 61 crystals, our DFT code and VASP agreed within 0.05 eV on a centre and 1 point on a share nine times in ten, but another choice of orbitals often changes a share by 10 to 60% of itself, and typically moves a centre by 0.1 eV, or by 0.3 for an early metal's d and 0.7 for a metal's p."}, "notes": ["Our DFT code projects the states on free atoms' orbitals, made orthogonal by Löwdin's method, and our own script averages over energy, so counts and shares are approximate.", "A shell's centre is the mean energy of the middle 80% of its filled states, over all its element's atoms, and its marks are the means around their 10% and 90% points. Its count includes its share of the bonds, so a formally empty shell has one too.", "What a shell has below the lowest energy that is counted, as in the 2s bands of N, O and F, is left out, so its count can be short.", "Energies are from the valence-band top, and states are counted down to −12 eV, or −17 for Ba 5p, Bi 6s and Te 5s. A shell may have gaps between its marks, so its centre is a mean and needn't be a level. Weight in a distant band can pull a mark far out, and the centre too.", "The shares of the highest filled and the lowest empty state are means over any states that are degenerate with them. Those within 0.3 eV can differ, since a flatter band nearby can outweigh that state.", "The rest of the states lies in shells that aren't named, such as most elements' outer s, or in no orbital, as between the atoms. Most metals' empty p shells aren't projected on, so their neighbours' counts and shares take in part of that weight.", "The empty d shell of Ba is projected on for the shares, and not for the counts.", "The d shell of Ba is wide enough to take in part of the neighbours' states, so its weight in the filled states can be too high.", "These states are calculated without spin–orbit coupling, which would split Ba 5p, Bi 6p and Te 5p, and could mix or swap the make-up of the band edges.", "The remaining notes are on the crystal's structure and ground state.", "The ground state's two gaps alone don't show whether spin–orbit coupling has inverted the bands.", "Without spin–orbit coupling, the gap in r²SCAN+rVV10 of a compound of Pb, Bi or Po can be far wider than the real one, as it is in PbTe and Bi₂Te₃.", "With spin–orbit coupling a gap in r²SCAN+rVV10 is usually too narrow, unless the bands are inverted, so it needn't be nearer the real one than the gap without."], "structure": {"origin_choice": 2, "cell": {"a": 4.461, "c": 15.795}, "sites": [["Ba", "2c", 0.25, 0.25, 0.0919], ["Bi", "2c", 0.25, 0.25, 0.628], ["Te", "2c", 0.25, 0.25, 0.4026], ["Te", "2c", 0.25, 0.25, 0.8075], ["F", "2a", 0.75, 0.25, 0]], "relaxed_in": "r²SCAN+rVV10", "starting_structure": "a calculated one from the Alexandria database"}, "values": {"filled_shells": {"Ba 5p": {"electrons_per_atom": 6.0, "centre_eV": -12.19, "lower_mark_eV": -12.5, "upper_mark_eV": -11.2}, "Bi 6s": {"electrons_per_atom": 1.9, "centre_eV": -10.74, "lower_mark_eV": -12.4, "upper_mark_eV": -5.1}, "Bi 6p": {"electrons_per_atom": 2.5, "centre_eV": -3.18, "lower_mark_eV": -8.2, "upper_mark_eV": -1.5}, "Te 5s": {"electrons_per_atom": 1.8, "centre_eV": -10.06, "lower_mark_eV": -12.1, "upper_mark_eV": -8.1}, "Te 5p": {"electrons_per_atom": 4.6, "centre_eV": -1.44, "lower_mark_eV": -3.6, "upper_mark_eV": -0.3}, "F 2p": {"electrons_per_atom": 5.7, "centre_eV": -4.73, "lower_mark_eV": -5.0, "upper_mark_eV": -4.4}}, "shares_within_0.3_eV_of_the_valence_band_top_percent": {"Te 5p": 89, "Ba 5d": 6, "Bi 6s": 2, "Bi 6p": 1, "F 2p": 1, "the rest": 2}, "shares_within_0.3_eV_of_the_conduction_band_bottom_percent": {"Bi 6p": 66, "Te 5p": 20, "Te 5s": 6, "Ba 5d": 3, "Bi 6s": 1, "the rest": 4}, "shares_of_the_highest_filled_state_percent": {"Te 5p": 91, "Ba 5d": 6, "F 2p": 1, "the rest": 2}, "shares_of_the_lowest_empty_state_percent": {"Bi 6p": 63, "Te 5p": 27, "Ba 5d": 8, "the rest": 2}}, "ground_state": {"method": "r²SCAN+rVV10", "program": "our DFT code", "energy_above_hull_meV_per_atom": 43, "magnetic_order": "none"}, "notes_on_the_results": {"notes": ["The highest energy at which Ba 5p holds most of the states is −11.95 eV, with no empty range between that and the next filled states."]}, "run_times": {"this_property": ["Our DFT code, r²SCAN+rVV10 single point with density of states, 2 runs (10 atoms, 147 k-points, 676-point k-mesh for the density of states): 20 to 21 s each on 16 vCPUs (AMD EPYC).", "Of these, the runs added for the analysis of the shells (methods run: r²SCAN+rVV10) used 5.6 vCPU-minutes.", "Of these, the runs added for the analysis of the band edges (methods run: r²SCAN+rVV10) used 5.3 vCPU-minutes.", "A calculation may also rest on runs that weren't added for it."]}}